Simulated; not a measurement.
{"subject": "Diffusion of Si in place of Ta, with one Ta vacancy, along the (10-11) twin boundary of TaN (WC type)", "series": ["Vacancies, alone or with a guest, diffusing along the (10-11) twin boundary of TaN (WC type), in which the moving element changes", "Diffusion of Si in place of Ta, with one Ta vacancy, along grain boundaries of TaN (WC type), in which the boundary changes"], "method": "Plane-wave PAW r²SCAN, at a cutoff of 510 eV, with no spin–orbit coupling, zero-point energy, tunnelling or entropy. The periodic cell has 256 sites and one defect, 9.7 Å from its images. Its size is fixed, as are the atoms at its second boundary, 15.5 Å away. The perfect crystal's cell has 128 sites, and meshes that are about as dense. The perfect crystal's lowest form was also relaxed in r²SCAN in a cell of 432 sites. That changes its lowest energy by -0.19 eV in r²SCAN, and the segregation energies count from there. PBEsol and RPBE take r²SCAN's change. The perfect crystal's barriers are still the smaller cell's. A learned potential proposed the defect's forms and the hops between them, some of several atoms at once, within about 4.5 Å of the boundary. An optimiser of ours then relaxed on r²SCAN's forces the forms that might be lowest, and the forms and saddles of the lowest routes, aiming at 0.03 eV/Å, on 4 k-points and with a Gaussian smearing of 0.25 eV. Those runs had no spin. For some lesser hop it found only a path that stays under the route's top, and no saddle. Hops in which atoms pass from site to site in a ring round the cell were left out. Each relaxed hop was traced from end to end, in steps that move no atom by more than about 1 Å, so a short one may have no points but its ends and its top. No frequencies were calculated. Each energy is a single point on 21 k-points, with a search for lower electronic states, extrapolated from a smearing of 0.15 eV. There the program solves a few k-points and interpolates to the rest, and the search's trials take a coarser mesh. The other methods are such single points on r²SCAN's deciding structures, on 21 k-points, scaled to their own volume of TaN: PBEsol (480 eV, lengths × 0.9954) and RPBE (480 eV, lengths × 1.0098). Lengths, charges and moments are r²SCAN's. A route is a chain of hops that carries Si on without end, at least partly along the named direction, and its migration barrier is its highest point over that defect's lowest form. A guest and its vacancy or extra atom travel together, within about half the cell's width, so routes on which they part are left out. Of the host's atoms only Ta was sent from site to site, so forms and routes with antisites weren't sought, though any that turned up count. They could raise or lower the barrier. Each migration barrier counts from the lowest state in its own cell, so where the boundary binds the mover it can have a higher one than the crystal and still carry more.", "known_errors": "In random cases without a gap, a second search, twice as hard and on another potential, changed the easiest direction's value by 0.03 eV on average (2% of the mean value), and by over 0.1 eV in 4 of 32, and the other direction's by 0.02 eV on average (1% of the mean value), and by over 0.1 eV in 3 of 32. In tests, mostly of metals' grain boundaries, a new search in a cell of about twice the area changed the easiest direction's value by 0.15 eV on average (8% of the mean value), and by over 0.1 eV in 7 of 12, and the other direction's by 0.13 eV on average (6% of the mean value), and by over 0.1 eV in 3 of 11. One ordered boundary or interface at 0 K isn't a real one, which is more disordered and has many routes. ", "lab_check": "Too few measurements could be compared to pass or fail our migration barriers in conducting compounds. The mean error of r²SCAN was 1.56 eV for 3 loosely measured activation energies of guests in films of TiN (205% of their size, with all of ours too high). Such measurements disagree widely, and a film may have open gaps between its grains.", "clean_boundary": {"method": "r²SCAN", "crystal": "WC type", "disorientation_deg": 82.79, "energy_J_m2": 1.628, "excess_volume_A": 0.28, "work_of_separation_J_m2": 4.86, "roomiest_hole_radius_A": 2.07, "roomiest_hole_radius_in_the_bulk_A": 1.84, "repeat_in_coincidence_cells": 1, "found_by": "A search of 859 trials on interatomic potentials, ranked by the learned PET-MAD, varied the grains' slide, the boundary's number of atoms and its repeat, at the crystal's composition. r²SCAN relaxed the lowest candidates, and this is the lowest of those that ended soundly, or the simplest that ties with it."}, "doubts": ["Some of these results are doubtful; see the notes after them."], "in_the_perfect_crystal": [{"defect": "Si in place of Ta, with one Ta vacancy", "searched": {"PET-MAD": {"starts": 41, "forms": 28, "paths": 264}, "r²SCAN": {"forms": 3, "paths": 2, "further_tops_looked_at": 1}}, "forms": [{"form": "A", "Si": {"neighbours_A": {"N": [1.77, 1.77, 1.77]}, "next_atom_beyond_those_A": 3.07, "Voronoi_volume_A3": 11.8, "from_the_nearest_Ta_site_A": 1.02, "Bader_charge_e": 2.43, "moment_muB": -0.01}, "emptiest_Ta_site_before_it_was_emptied": {"neighbours_A": {"N": [2.23, 2.23, 2.23, 2.23, 2.23, 2.23]}, "next_atom_beyond_those_A": 2.88, "Voronoi_volume_A3": 10.8}, "nearest_atom_to_that_site_now_A": 1.87, "Si_to_that_A": 1.87, "over_the_lowest_form_eV": {"r²SCAN": 0.0}}, {"form": "B", "Si": {"neighbours_A": {"N": [1.73, 1.73]}, "next_atom_beyond_those_A": 2.47, "Voronoi_volume_A3": 12.4, "from_the_nearest_Ta_site_A": 1.47, "Bader_charge_e": 1.84, "moment_muB": -0.0}, "emptiest_Ta_site_before_it_was_emptied": {"neighbours_A": {"N": [2.23, 2.23, 2.23, 2.23, 2.23, 2.23]}, "next_atom_beyond_those_A": 2.88, "Voronoi_volume_A3": 10.8}, "nearest_atom_to_that_site_now_A": 1.47, "Si_to_that_A": 1.47, "over_the_lowest_form_eV": {"r²SCAN": 0.49}}], "main_hops": [{"hop": 1, "between_forms": ["B", "B"], "atoms_that_move_A": [["Ta", 3.04], ["Si", 1.56]], "Si_at_the_top": {"neighbours_A": {"N": [1.96, 1.97]}, "next_atom_beyond_those_A": 2.33, "Voronoi_volume_A3": 11.2, "Bader_charge_e": 1.13, "moment_muB": 0.0}, "top_over_its_two_ends_eV": {"r²SCAN": [3.29, 3.29]}, "top_over_the_lowest_form_eV": {"r²SCAN": 3.78}}], "lowest_route_in_any_direction": {"hops_in_a_repeat": 3, "repeat_A": 2.94, "highest_hop": 1, "migration_barrier_eV": {"r²SCAN": 3.78, "PBEsol": 3.64, "RPBE": 3.33}}}], "at_the_boundary": [{"defect": "Si in place of Ta, with one Ta vacancy", "searched": {"PET-MAD": {"starts": 88, "forms": 100, "paths": 1357}, "r²SCAN": {"forms": 22, "paths": 20, "further_tops_looked_at": 27}}, "forms": [{"form": "A", "Si": {"height_A": 0.38, "neighbours_A": {"N": [1.75, 1.78]}, "next_atom_beyond_those_A": 2.55, "Voronoi_volume_A3": 13.6, "from_the_nearest_Ta_site_A": 1.24, "Bader_charge_e": 1.46, "moment_muB": 0.01}, "emptiest_Ta_site_before_it_was_emptied": {"height_A": 1.02, "neighbours_A": {"N": [2.13, 2.13, 2.24, 2.24, 2.31, 2.48]}, "next_atom_beyond_those_A": 2.78, "Voronoi_volume_A3": 11.6}, "nearest_atom_to_that_site_now_A": 1.83, "Si_to_that_A": 1.83, "over_the_lowest_form_eV": {"r²SCAN": 0.0}}, {"form": "B", "Si": {"height_A": 0.62, "neighbours_A": {"N": [1.82, 1.94, 1.94]}, "next_atom_beyond_those_A": 2.56, "Voronoi_volume_A3": 12.0, "from_the_nearest_Ta_site_A": 1.56, "Bader_charge_e": 1.68, "moment_muB": -0.0}, "emptiest_Ta_site_before_it_was_emptied": {"height_A": 1.12, "neighbours_A": {"N": [2.06, 2.16, 2.25, 2.27, 2.27]}, "next_atom_beyond_those_A": 2.78, "Voronoi_volume_A3": 11.9}, "nearest_atom_to_that_site_now_A": 1.56, "Si_to_that_A": 1.56, "over_the_lowest_form_eV": {"r²SCAN": 0.62}}, {"form": "C", "Si": {"height_A": 1.03, "neighbours_A": {"N": [1.81, 1.88]}, "next_atom_beyond_those_A": 2.38, "Voronoi_volume_A3": 12.0, "from_the_nearest_Ta_site_A": 0.4, "Bader_charge_e": 1.44}, "emptiest_Ta_site_before_it_was_emptied": {"height_A": 1.02, "neighbours_A": {"N": [2.13, 2.13, 2.24, 2.24, 2.31, 2.48]}, "next_atom_beyond_those_A": 2.78, "Voronoi_volume_A3": 11.6}, "nearest_atom_to_that_site_now_A": 2.21, "Si_to_that_A": 2.88, "over_the_lowest_form_eV": {"r²SCAN": 0.8}}, {"form": "D", "Si": {"height_A": 0.45, "neighbours_A": {"N": [1.75, 1.79, 1.92]}, "next_atom_beyond_those_A": 2.59, "Voronoi_volume_A3": 11.3, "from_the_nearest_Ta_site_A": 0.69, "Bader_charge_e": 1.93}, "emptiest_Ta_site_before_it_was_emptied": {"height_A": 2.96, "neighbours_A": {"N": [2.08, 2.22, 2.23, 2.23, 2.23, 2.23]}, "next_atom_beyond_those_A": 2.88, "Voronoi_volume_A3": 10.5}, "nearest_atom_to_that_site_now_A": 2.18, "Si_to_that_A": 3.17, "over_the_lowest_form_eV": {"r²SCAN": 1.07}}, {"form": "E", "Si": {"height_A": 1.11, "neighbours_A": {"N": [1.81, 1.86, 1.91]}, "next_atom_beyond_those_A": 2.3, "Voronoi_volume_A3": 11.1, "from_the_nearest_Ta_site_A": 0.51, "Bader_charge_e": 2.08, "moment_muB": -0.02}, "emptiest_Ta_site_before_it_was_emptied": {"height_A": 1.12, "neighbours_A": {"N": [2.06, 2.16, 2.25, 2.27, 2.27]}, "next_atom_beyond_those_A": 2.78, "Voronoi_volume_A3": 11.9}, "nearest_atom_to_that_site_now_A": 2.0, "Si_to_that_A": 3.1, "over_the_lowest_form_eV": {"r²SCAN": 1.1}}, {"form": "F", "Si": {"height_A": 1.15, "neighbours_A": {"N": [1.87, 1.92, 2.01, 2.16]}, "next_atom_beyond_those_A": 2.63, "Voronoi_volume_A3": 11.0, "from_the_nearest_Ta_site_A": 0.39, "Bader_charge_e": 1.88, "moment_muB": 0.0}, "emptiest_Ta_site_before_it_was_emptied": {"height_A": 3.02, "neighbours_A": {"N": [2.2, 2.2, 2.23, 2.23, 2.23, 2.24]}, "next_atom_beyond_those_A": 2.88, "Voronoi_volume_A3": 10.8}, "nearest_atom_to_that_site_now_A": 2.31, "Si_to_that_A": 3.18, "over_the_lowest_form_eV": {"r²SCAN": 1.58}}, {"form": "G", "Si": {"height_A": 1.06, "neighbours_A": {"N": [1.83, 1.85]}, "next_atom_beyond_those_A": 2.4, "Voronoi_volume_A3": 11.5, "from_the_nearest_Ta_site_A": 0.4, "Bader_charge_e": 1.36, "moment_muB": 0.0}, "emptiest_Ta_site_before_it_was_emptied": {"height_A": 1.12, "neighbours_A": {"N": [2.06, 2.16, 2.25, 2.27, 2.27]}, "next_atom_beyond_those_A": 2.78, "Voronoi_volume_A3": 11.9}, "nearest_atom_to_that_site_now_A": 2.02, "Si_to_that_A": 4.25, "over_the_lowest_form_eV": {"r²SCAN": 1.59}}, {"form": "H", "Si": {"height_A": 1.14, "neighbours_A": {"N": [1.87, 1.89]}, "next_atom_beyond_those_A": 2.25, "Voronoi_volume_A3": 11.8, "from_the_nearest_Ta_site_A": 0.24, "Bader_charge_e": 1.37, "moment_muB": 0.0}, "emptiest_Ta_site_before_it_was_emptied": {"height_A": 1.12, "neighbours_A": {"N": [2.06, 2.16, 2.25, 2.27, 2.27]}, "next_atom_beyond_those_A": 2.78, "Voronoi_volume_A3": 11.9}, "nearest_atom_to_that_site_now_A": 2.0, "Si_to_that_A": 3.88, "over_the_lowest_form_eV": {"r²SCAN": 1.75}}], "main_hops": [{"hop": 1, "between_forms": ["E", "B"], "atoms_that_move_A": [["Si", 1.7]], "Si_at_the_top": {"height_A": 1.08, "neighbours_A": {"N": [1.8, 1.82]}, "next_atom_beyond_those_A": 2.35, "Voronoi_volume_A3": 12.2, "Bader_charge_e": 1.66, "moment_muB": 0.0}, "top_over_its_two_ends_eV": {"r²SCAN": [0.14, 0.62]}, "top_over_the_lowest_form_eV": {"r²SCAN": 1.25}}, {"hop": 2, "between_forms": ["H", "one that isn't listed"], "atoms_that_move_A": [["Ta", 1.52]], "Ta_at_the_top": {"height_A": 0.95, "neighbours_A": {"N": [2.02, 2.06]}, "next_atom_beyond_those_A": 2.32, "Voronoi_volume_A3": 12.6, "Bader_charge_e": 1.88}, "top_over_the_lowest_form_eV": {"r²SCAN": 3.24}}, {"hop": 3, "between_forms": ["H", "F"], "atoms_that_move_A": [["Ta", 2.56]], "Ta_at_the_top": {"height_A": 2.25, "neighbours_A": {"N": [1.93, 2.03, 2.03]}, "next_atom_beyond_those_A": 2.95, "Voronoi_volume_A3": 13.9, "Bader_charge_e": 1.94}, "top_over_its_two_ends_eV": {"r²SCAN": [1.49, 1.66]}, "top_over_the_lowest_form_eV": {"r²SCAN": 3.24}}, {"hop": 4, "between_forms": ["G", "A"], "atoms_that_move_A": [["Ta", 3.03], ["Si", 2.11]], "Si_at_the_top": {"height_A": 0.49, "neighbours_A": {"N": [1.91, 2.16, 2.25, 2.43]}, "next_atom_beyond_those_A": 2.57, "Voronoi_volume_A3": 12.2, "Bader_charge_e": 1.14, "moment_muB": 0.0}, "top_over_its_two_ends_eV": {"r²SCAN": [2.28, 3.87]}, "top_over_the_lowest_form_eV": {"r²SCAN": 3.87}}, {"hop": 5, "between_forms": ["D", "C"], "atoms_that_move_A": [["Ta", 2.77]], "Ta_at_the_top": {"height_A": 2.29, "neighbours_A": {"N": [1.94, 1.94]}, "next_atom_beyond_those_A": 2.37, "Voronoi_volume_A3": 12.1, "Bader_charge_e": 2.13, "moment_muB": 0.0}, "top_over_its_two_ends_eV": {"r²SCAN": [2.81, 3.09]}, "top_over_the_lowest_form_eV": {"r²SCAN": 3.89}}], "lowest_route_along_[1-210]": {"hops_in_a_repeat": 10, "repeat_A": {"[1-210]": 2.94, "[10-1-2]": 0.0}, "highest_hop": 3, "migration_barrier_eV": {"r²SCAN": 3.24, "PBEsol": 2.75, "RPBE": 3.06}}, "lowest_route_along_[10-1-2]": {"hops_in_a_repeat": 11, "repeat_A": {"[1-210]": 1.47, "[10-1-2]": 3.85}, "highest_hop": 5, "migration_barrier_eV": {"r²SCAN": 3.89, "PBEsol": 4.18, "RPBE": 3.74}}}], "result": {"in the perfect crystal": {"migration_barrier_eV": {"r²SCAN": 3.78, "PBEsol": 3.64, "RPBE": 3.33}}, "along [1-210]": {"migration_barrier_eV": {"r²SCAN": 3.24, "PBEsol": 2.75, "RPBE": 3.06}}, "along [10-1-2]": {"migration_barrier_eV": {"r²SCAN": 3.89, "PBEsol": 4.18, "RPBE": 3.74}}, "segregation_energy_eV_negative_if_bound": {"r²SCAN": -1.85, "PBEsol": -1.73, "RPBE": -1.77}, "easiest_top_over_the_lowest_state_in_the_perfect_crystal_eV": {"r²SCAN": 1.39, "PBEsol": 1.02, "RPBE": 1.29}, "easiest_direction_less_the_perfect_crystal_eV": {"r²SCAN": -0.54, "PBEsol": -0.88, "RPBE": -0.27}, "agreement": "The methods agree on the sign. In r²SCAN, PBEsol and RPBE the migration barrier is lower along the boundary. They span 0.61 eV, or 69% of the largest.", "with_the_segregation_energy_counted": {"about": "That difference plus the segregation energy is the change in the activation energy of the flux that this defect carries, while it's dilute and in equilibrium with the perfect crystal. A strongly bound one soon fills its sites, and then gains less. Another defect may carry more.", "easiest_direction_less_the_perfect_crystal_eV": {"r²SCAN": -2.39, "PBEsol": -2.62, "RPBE": -2.04}, "agreement": "The methods agree on the sign. In r²SCAN, PBEsol and RPBE that flux has a lower activation energy along the boundary. They span 0.58 eV, or 22% of the largest."}, "log10_rates": {"about": "The common logarithm of (kT/h) exp(−E/kT), per second, with that migration barrier as E. The prefactor is assumed, and entropies and correlation are left out, so it may be off by a few powers of ten. It's for a defect that is already there.", "at_100_C": {"easiest direction": {"r²SCAN": -30.9, "PBEsol": -24.3, "RPBE": -28.4, "spread": 6.6}, "perfect crystal": {"r²SCAN": -38.2, "PBEsol": -36.3, "RPBE": -32.1, "spread": 6.1}}, "at_400_C": {"easiest direction": {"r²SCAN": -11.1, "PBEsol": -7.4, "RPBE": -9.8, "spread": 3.7}, "perfect crystal": {"r²SCAN": -15.2, "PBEsol": -14.1, "RPBE": -11.8, "spread": 3.4}}}}, "structures": {"of": "Si in place of Ta, with one Ta vacancy, at the boundary, relaxed in r²SCAN", "cell_A": [[5.873, 7.6913, 0.0], [-5.873, 7.6913, 0.0], [0.0, 0.0, 31.0727]], "boundary_at_z_A": 15.54, "symbols": "N N N N N N N N N N N N N N N N Ta Ta Ta Ta Ta Ta Ta Ta Ta Ta Ta Ta Ta Ta Ta Ta N N N N N N N N N N N N N N N N N N N N N N N N N N N N N N N N N N N N N N N N N N N N N N N N N N N N N N N N N N N N N N N N N N N N N N N N N N N N N N N N N N N N N N N N N N N N N N N N N N N N N N N N N N N N N N N N Ta Ta Ta Ta Ta Ta Ta Ta Ta Ta Ta Ta Ta Ta Ta Ta Ta Ta Ta Ta Ta Ta Ta Ta Ta Ta Ta Ta Ta Ta Ta Ta Ta Ta Ta Ta Ta Ta Ta Ta Ta Ta Ta Ta Ta Ta Ta Ta Ta Ta Ta Ta Ta Ta Ta Ta Ta Ta Ta Ta Ta Ta Ta Ta Ta Ta Ta Ta Ta Ta Ta Ta Ta Ta Ta Ta Ta Ta Ta Ta Ta Ta Ta Ta Ta Ta Ta Ta Ta Ta Ta Ta Ta Ta Ta Ta Ta Ta Ta Ta Ta Ta Ta Ta Ta Ta Ta Ta Ta Ta Si", "lowest_form_A": [[-0.73, 3.06, 1.44], [2.2, 0.39, 30.19], [-2.2, 6.9, 1.44], [0.73, 4.24, 30.19], [-3.67, 10.75, 1.44], [-0.73, 8.08, 30.19], [0.73, 6.9, 1.44], [3.67, 4.24, 30.19], [-0.73, 10.75, 1.44], [2.2, 8.08, 30.19], [-2.2, 14.59, 1.44], [0.73, 11.93, 30.19], [2.2, 10.75, 1.44], [5.14, 8.08, 30.19], [0.73, 14.59, 1.44], [3.67, 11.93, 30.19], [2.2, 0.92, 1.12], [-0.73, 2.7, 30.06], [0.73, 4.76, 1.12], [-2.2, 6.55, 30.06], [-0.73, 8.61, 1.12], [-3.67, 10.39, 30.06], [3.67, 4.76, 1.12], [0.73, 6.55, 30.06], [2.2, 8.61, 1.12], [-0.73, 10.39, 30.06], [0.73, 12.45, 1.12], [-2.2, 14.24, 30.06], [5.14, 8.61, 1.12], [2.2, 10.39, 30.06], [3.67, 12.45, 1.12], [0.73, 14.24, 30.06], [2.2, 0.94, 3.37], [0.74, 2.62, 5.26], [0.74, 0.45, 7.18], [-0.73, 2.13, 9.08], [2.21, -0.03, 11.02], [0.64, 1.65, 12.83], [-0.7, 3.34, 14.67], [2.2, 0.82, 16.92], [-0.73, 2.96, 18.89], [0.73, 1.25, 20.78], [0.73, 3.4, 22.7], [2.2, 1.71, 24.61], [-0.74, 3.86, 26.52], [0.73, 2.17, 28.45], [0.74, 4.79, 3.37], [-0.73, 6.47, 5.26], [-0.73, 4.3, 7.18], [-2.2, 5.98, 9.09], [0.74, 3.79, 11.01], [-0.71, 5.47, 12.93], [-2.16, 7.17, 14.64], [0.63, 4.74, 16.96], [-2.22, 6.82, 18.9], [-0.74, 5.1, 20.79], [-0.74, 7.25, 22.7], [0.73, 5.56, 24.6], [-2.2, 7.7, 26.52], [-0.74, 6.01, 28.45], [-0.73, 8.63, 3.37], [-2.2, 10.31, 5.26], [-2.2, 8.14, 7.18], [-3.67, 9.82, 9.08], [-0.72, 7.65, 10.99], [-2.1, 9.36, 12.84], [-3.68, 11.07, 14.83], [-0.73, 8.51, 16.98], [-3.68, 10.63, 18.98], [-2.2, 8.94, 20.79], [-2.2, 11.1, 22.7], [-0.74, 9.4, 24.61], [-3.67, 11.55, 26.52], [-2.2, 9.86, 28.45], [3.67, 4.79, 3.37], [2.2, 6.47, 5.26], [2.2, 4.3, 7.18], [0.74, 5.97, 9.09], [3.67, 3.8, 11.01], [2.2, 5.44, 12.96], [0.72, 7.28, 14.66], [3.75, 4.76, 16.96], [0.73, 6.78, 18.89], [2.2, 5.09, 20.77], [2.2, 7.25, 22.69], [3.67, 5.56, 24.6], [0.73, 7.7, 26.52], [2.2, 6.01, 28.45], [2.2, 8.63, 3.37], [0.74, 10.31, 5.26], [0.74, 8.14, 7.18], [-0.73, 9.82, 9.08], [2.2, 7.64, 11.0], [0.74, 9.33, 12.92], [-0.7, 11.14, 14.64], [2.2, 8.53, 16.96], [-0.74, 10.64, 18.89], [0.73, 8.94, 20.78], [0.73, 11.09, 22.69], [2.2, 9.4, 24.6], [-0.74, 11.55, 26.52], [0.73, 9.86, 28.45], [0.74, 12.48, 3.37], [-0.73, 14.16, 5.26], [-0.73, 11.99, 7.18], [-2.2, 13.66, 9.09], [0.74, 11.51, 10.99], [-0.74, 13.18, 12.91], [-2.2, 14.97, 14.66], [0.75, 12.4, 16.94], [-2.2, 14.48, 18.88], [-0.73, 12.8, 20.78], [-0.74, 14.94, 22.69], [0.73, 13.25, 24.6], [-2.2, 15.4, 26.52], [-0.74, 13.7, 28.45], [5.14, 8.63, 3.37], [3.67, 10.31, 5.26], [3.67, 8.14, 7.18], [2.2, 9.82, 9.08], [5.13, 7.65, 10.98], [3.66, 9.32, 12.92], [2.2, 11.11, 14.65], [5.18, 8.6, 16.89], [2.2, 10.64, 18.89], [3.67, 8.94, 20.78], [3.67, 11.09, 22.69], [5.14, 9.4, 24.6], [2.2, 11.55, 26.52], [3.67, 9.86, 28.45], [3.67, 12.48, 3.37], [2.2, 14.16, 5.26], [2.2, 11.99, 7.18], [0.74, 13.67, 9.09], [3.67, 11.5, 10.99], [2.21, 13.19, 12.92], [0.69, 14.9, 14.63], [3.65, 12.38, 16.94], [0.74, 14.52, 18.88], [2.2, 12.79, 20.78], [2.2, 14.94, 22.69], [3.67, 13.25, 24.6], [0.73, 15.4, 26.52], [2.2, 13.7, 28.45], [0.74, 2.58, 3.02], [0.74, 0.42, 4.95], [-0.73, 2.1, 6.86], [0.74, 3.77, 8.77], [0.73, 1.6, 10.68], [-0.73, 3.28, 12.57], [-0.79, 3.05, 16.66], [0.76, 1.35, 18.52], [0.74, 3.46, 20.47], [2.2, 1.76, 22.38], [0.73, 0.07, 24.28], [0.73, 2.22, 26.2], [2.2, 0.52, 28.11], [-0.73, 6.43, 3.02], [-0.73, 4.26, 4.95], [-2.2, 5.94, 6.86], [-0.73, 7.62, 8.77], [-0.73, 5.45, 10.68], [-2.18, 7.16, 12.62], [0.75, 4.92, 14.57], [-2.2, 6.84, 16.61], [-0.75, 5.17, 18.55], [-0.74, 7.3, 20.46], [0.73, 5.61, 22.37], [-0.74, 3.91, 24.28], [-0.74, 6.07, 26.2], [0.73, 4.37, 28.11], [-2.2, 10.28, 3.02], [-2.2, 8.11, 4.95], [-3.67, 9.79, 6.86], [-2.2, 11.46, 8.77], [-2.19, 9.3, 10.68], [-3.67, 10.88, 12.67], [-0.8, 8.8, 14.52], [-2.23, 9.03, 18.54], [-2.21, 11.15, 20.47], [-0.74, 9.45, 22.37], [-2.2, 7.76, 24.29], [-2.2, 9.91, 26.2], [-0.74, 8.21, 28.11], [2.2, 6.43, 3.02], [2.2, 4.26, 4.95], [0.74, 5.94, 6.86], [2.2, 7.61, 8.77], [2.21, 5.42, 10.7], [0.74, 7.12, 12.59], [3.66, 4.94, 14.56], [0.72, 6.81, 16.65], [2.19, 5.07, 18.47], [2.2, 7.28, 20.45], [3.67, 5.61, 22.37], [2.2, 3.92, 24.28], [2.2, 6.07, 26.2], [3.67, 4.37, 28.11], [0.74, 10.28, 3.02], [0.74, 8.11, 4.95], [-0.73, 9.79, 6.86], [0.74, 11.47, 8.77], [0.74, 9.29, 10.67], [-0.72, 10.98, 12.57], [2.19, 8.81, 14.52], [-0.75, 10.67, 16.64], [0.73, 8.99, 18.54], [0.73, 11.15, 20.46], [2.2, 9.45, 22.37], [0.73, 7.76, 24.28], [0.73, 9.91, 26.2], [2.2, 8.21, 28.11], [-0.73, 14.12, 3.02], [-0.73, 11.96, 4.95], [-2.2, 13.63, 6.86], [-0.73, 15.31, 8.76], [-0.73, 13.14, 10.68], [-2.2, 14.82, 12.59], [0.74, 12.67, 14.51], [-2.2, 14.51, 16.65], [-0.72, 12.86, 18.52], [-0.73, 15.0, 20.45], [0.73, 13.3, 22.37], [-0.74, 11.61, 24.28], [-0.74, 13.76, 26.2], [0.73, 12.06, 28.11], [3.67, 10.28, 3.02], [3.67, 8.11, 4.95], [2.2, 9.79, 6.86], [3.68, 11.47, 8.77], [3.67, 9.29, 10.67], [2.2, 10.98, 12.58], [5.18, 8.76, 14.49], [2.19, 10.67, 16.64], [3.68, 9.0, 18.54], [3.66, 11.15, 20.46], [5.14, 9.45, 22.37], [3.67, 7.76, 24.28], [3.67, 9.91, 26.2], [5.14, 8.21, 28.11], [2.2, 14.12, 3.02], [2.2, 11.96, 4.95], [0.74, 13.63, 6.86], [2.21, 15.31, 8.77], [2.21, 13.15, 10.68], [0.73, 14.85, 12.6], [3.69, 12.64, 14.53], [0.75, 14.54, 16.6], [2.19, 12.85, 18.54], [2.2, 15.01, 20.46], [3.67, 13.3, 22.37], [2.2, 11.6, 24.28], [2.2, 13.76, 26.2], [3.67, 12.06, 28.11], [2.82, 2.15, 15.92]], "top_of_the_easiest_route_A": [[-0.73, 3.06, 1.44], [2.2, 0.39, 30.19], [-2.2, 6.9, 1.44], [0.73, 4.24, 30.19], [-3.67, 10.75, 1.44], [-0.73, 8.08, 30.19], [0.73, 6.9, 1.44], [3.67, 4.24, 30.19], [-0.73, 10.75, 1.44], [2.2, 8.08, 30.19], [-2.2, 14.59, 1.44], [0.73, 11.93, 30.19], [2.2, 10.75, 1.44], [5.14, 8.08, 30.19], [0.73, 14.59, 1.44], [3.67, 11.93, 30.19], [2.2, 0.92, 1.12], [-0.73, 2.7, 30.06], [0.73, 4.76, 1.12], [-2.2, 6.55, 30.06], [-0.73, 8.61, 1.12], [-3.67, 10.39, 30.06], [3.67, 4.76, 1.12], [0.73, 6.55, 30.06], [2.2, 8.61, 1.12], [-0.73, 10.39, 30.06], [0.73, 12.45, 1.12], [-2.2, 14.24, 30.06], [5.14, 8.61, 1.12], [2.2, 10.39, 30.06], [3.67, 12.45, 1.12], [0.73, 14.24, 30.06], [2.2, 0.94, 3.37], [0.74, 2.63, 5.27], [0.74, 0.46, 7.18], [-0.73, 2.14, 9.1], [2.21, -0.03, 11.0], [0.74, 1.64, 12.96], [-0.73, 3.41, 14.91], [2.24, 0.84, 16.94], [-0.68, 3.03, 18.81], [0.72, 1.26, 20.74], [0.73, 3.4, 22.68], [2.2, 1.71, 24.6], [-0.74, 3.86, 26.51], [0.73, 2.17, 28.44], [0.74, 4.79, 3.37], [-0.73, 6.47, 5.27], [-0.73, 4.3, 7.19], [-2.2, 5.98, 9.1], [0.73, 3.81, 11.03], [-0.73, 5.48, 12.95], [-2.18, 7.26, 14.65], [0.72, 4.7, 16.94], [-2.2, 6.79, 18.9], [-0.74, 5.09, 20.77], [-0.74, 7.24, 22.69], [0.73, 5.55, 24.6], [-2.2, 7.7, 26.51], [-0.74, 6.01, 28.44], [-0.73, 8.64, 3.37], [-2.2, 10.32, 5.27], [-2.2, 8.15, 7.18], [-3.67, 9.83, 9.1], [-0.73, 7.66, 11.0], [-2.19, 9.34, 12.92], [-3.67, 11.09, 14.67], [-0.75, 8.53, 16.97], [-3.67, 10.64, 18.88], [-2.21, 8.94, 20.78], [-2.21, 11.1, 22.68], [-0.74, 9.4, 24.6], [-3.67, 11.55, 26.51], [-2.2, 9.86, 28.44], [3.67, 4.79, 3.37], [2.2, 6.47, 5.27], [2.2, 4.3, 7.18], [0.74, 5.98, 9.1], [3.67, 3.82, 11.01], [2.21, 5.5, 12.94], [0.72, 7.23, 14.65], [3.67, 4.58, 16.91], [0.75, 6.81, 18.89], [2.2, 5.1, 20.77], [2.2, 7.24, 22.69], [3.67, 5.55, 24.6], [0.73, 7.7, 26.51], [2.2, 6.01, 28.44], [2.2, 8.64, 3.37], [0.74, 10.32, 5.27], [0.74, 8.15, 7.18], [-0.73, 9.83, 9.1], [2.21, 7.66, 11.01], [0.74, 9.33, 12.93], [-0.74, 11.1, 14.66], [1.99, 8.61, 16.85], [-0.75, 10.64, 18.89], [0.74, 8.95, 20.78], [0.73, 11.1, 22.69], [2.2, 9.4, 24.6], [-0.74, 11.55, 26.51], [0.73, 9.86, 28.44], [0.74, 12.48, 3.37], [-0.73, 14.16, 5.27], [-0.73, 12.0, 7.18], [-2.2, 13.68, 9.1], [0.74, 11.51, 11.01], [-0.72, 13.19, 12.93], [-2.18, 14.91, 14.72], [0.73, 12.37, 16.93], [-2.2, 14.41, 18.99], [-0.74, 12.79, 20.76], [-0.73, 14.94, 22.69], [0.73, 13.24, 24.6], [-2.2, 15.39, 26.51], [-0.74, 13.7, 28.44], [5.14, 8.64, 3.37], [3.67, 10.32, 5.27], [3.67, 8.15, 7.18], [2.21, 9.83, 9.1], [5.14, 7.67, 11.01], [3.68, 9.33, 12.97], [2.23, 11.07, 14.68], [5.4, 8.39, 16.76], [2.12, 10.7, 18.88], [3.67, 8.93, 20.87], [3.67, 11.09, 22.67], [5.14, 9.4, 24.6], [2.2, 11.55, 26.51], [3.67, 9.86, 28.44], [3.67, 12.48, 3.37], [2.2, 14.16, 5.27], [2.21, 12.0, 7.18], [0.74, 13.67, 9.09], [3.68, 11.5, 11.03], [2.22, 13.17, 12.93], [0.77, 14.88, 14.64], [3.72, 12.36, 16.96], [0.73, 14.48, 18.86], [2.21, 12.77, 20.76], [2.2, 14.93, 22.68], [3.67, 13.24, 24.59], [0.73, 15.4, 26.51], [2.2, 13.7, 28.44], [0.74, 2.59, 3.02], [0.74, 0.42, 4.95], [-0.73, 2.1, 6.86], [0.74, 3.78, 8.78], [0.74, 1.62, 10.7], [-0.73, 3.28, 12.67], [2.22, 1.1, 14.52], [0.72, 1.34, 18.47], [0.74, 3.46, 20.43], [2.2, 1.76, 22.36], [0.73, 0.07, 24.28], [0.73, 2.22, 26.19], [2.2, 0.52, 28.11], [-0.73, 6.43, 3.02], [-0.73, 4.27, 4.95], [-2.2, 5.95, 6.86], [-0.73, 7.62, 8.78], [-0.73, 5.44, 10.7], [-2.19, 7.14, 12.59], [0.74, 4.95, 14.54], [-2.17, 6.82, 16.65], [-0.71, 5.17, 18.56], [-0.73, 7.3, 20.47], [0.73, 5.6, 22.36], [-0.74, 3.91, 24.27], [-0.74, 6.06, 26.19], [0.73, 4.36, 28.11], [-2.2, 10.28, 3.02], [-2.2, 8.11, 4.95], [-3.67, 9.79, 6.86], [-2.2, 11.47, 8.78], [-2.2, 9.31, 10.69], [-3.66, 11.0, 12.61], [-0.73, 8.8, 14.51], [-3.64, 10.67, 16.64], [-2.2, 8.99, 18.55], [-2.21, 11.16, 20.45], [-0.74, 9.45, 22.37], [-2.21, 7.76, 24.27], [-2.2, 9.91, 26.19], [-0.74, 8.21, 28.11], [2.2, 6.43, 3.02], [2.2, 4.27, 4.95], [0.74, 5.95, 6.86], [2.21, 7.63, 8.78], [2.21, 5.46, 10.69], [0.74, 7.14, 12.59], [3.67, 5.04, 14.69], [0.72, 6.84, 16.65], [2.24, 5.18, 18.49], [2.23, 7.32, 20.46], [3.67, 5.61, 22.36], [2.2, 3.91, 24.28], [2.2, 6.07, 26.19], [3.67, 4.36, 28.11], [0.74, 10.28, 3.02], [0.74, 8.11, 4.95], [-0.73, 9.79, 6.86], [0.74, 11.47, 8.78], [0.74, 9.3, 10.69], [-0.74, 11.0, 12.6], [2.22, 8.76, 14.56], [-0.76, 10.66, 16.64], [0.73, 9.01, 18.55], [0.72, 11.16, 20.45], [2.21, 9.45, 22.37], [0.73, 7.76, 24.28], [0.73, 9.91, 26.19], [2.2, 8.21, 28.11], [-0.73, 14.12, 3.02], [-0.73, 11.96, 4.95], [-2.2, 13.64, 6.86], [-0.73, 15.32, 8.78], [-0.73, 13.15, 10.69], [-2.19, 14.83, 12.62], [0.75, 12.62, 14.52], [-0.77, 12.85, 18.5], [-0.75, 15.01, 20.44], [0.73, 13.3, 22.36], [-0.74, 11.61, 24.28], [-0.74, 13.76, 26.19], [0.73, 12.06, 28.11], [3.67, 10.28, 3.02], [3.67, 8.12, 4.95], [2.21, 9.79, 6.86], [3.68, 11.47, 8.78], [3.68, 9.3, 10.7], [2.22, 10.98, 12.6], [5.13, 8.74, 14.62], [2.19, 10.68, 16.68], [3.77, 8.35, 17.79], [3.67, 11.06, 20.38], [5.13, 9.45, 22.36], [3.67, 7.76, 24.28], [3.67, 9.91, 26.19], [5.14, 8.21, 28.11], [2.2, 14.12, 3.02], [2.2, 11.96, 4.95], [0.74, 13.64, 6.86], [2.21, 15.32, 8.78], [2.21, 13.14, 10.69], [0.74, 14.83, 12.58], [3.68, 12.64, 14.56], [0.82, 14.48, 16.62], [2.2, 12.83, 18.54], [2.19, 14.99, 20.45], [3.67, 13.28, 22.35], [2.2, 11.6, 24.28], [2.2, 13.76, 26.19], [3.67, 12.06, 28.11], [-0.74, 3.26, 16.79]]}, "notes_on_the_results": {"doubts": ["For Si in place of Ta, with one Ta vacancy, in the perfect crystal: the final single point at its highest point in any direction is magnetic, which lowers it by 0.07 eV in r²SCAN, and it wasn't relaxed in that state."]}, "run_times": ["search for forms and paths on the learned potential PET-MAD (255 atoms): 16,263 s on 16 vCPUs (AMD EPYC).", "r²SCAN relaxations of forms, paths and saddles in the DFT code, 24 runs (255 atoms): 28 to 233 s each on one H100.", "force constants on the learned potential PET-MAD, from which DFT's optimiser starts, 21 runs (255 atoms): 85 to 376 s each on 8 vCPUs (AMD EPYC, Intel Xeon).", "search for forms and paths on the learned potential PET-MAD, 17 runs (127 to 255 atoms): 3 to 5,891 s each on 8 vCPUs (AMD EPYC, Intel Xeon).", "r²SCAN single point, with a search for lower electronic states, in the DFT code, 19 runs (127 to 432 atoms): 97 to 515 s each on one H100.", "PBEsol stresses of the perfect crystal, for its lattice, in the DFT code (2 atoms): 7 s on 16 vCPUs (AMD EPYC).", "PBEsol single point, with a search for lower electronic states, in the DFT code, 7 runs (127 to 255 atoms): 26 to 104 s each on one H100.", "RPBE stresses of the perfect crystal, for its lattice, in the DFT code (2 atoms): 10 s on 16 vCPUs (AMD EPYC).", "RPBE single point, with a search for lower electronic states, in the DFT code, 7 runs (127 to 255 atoms): 32 to 126 s each on one H100.", "r²SCAN single point, with a search for lower electronic states, in the DFT code (256 atoms): 68 s on one H200.", "PBEsol single point, with a search for lower electronic states, in the DFT code (256 atoms): 47 s on one H200.", "RPBE single point, with a search for lower electronic states, in the DFT code (256 atoms): 43 s on one H200.", "r²SCAN relaxations of forms, paths and saddles in the DFT code, 5 runs (127 atoms): 738 to 4,443 s each on 8 vCPUs (AMD EPYC 9755).", "r²SCAN single point, with a search for lower electronic states, in the DFT code (128 atoms): 491 s on 16 vCPUs (AMD EPYC).", "PBEsol single point, with a search for lower electronic states, in the DFT code (128 atoms): 308 s on 16 vCPUs (AMD EPYC).", "RPBE single point, with a search for lower electronic states, in the DFT code (128 atoms): 261 s on 16 vCPUs (AMD EPYC).", "r²SCAN relaxation (127 atoms): 532 s on 8 vCPUs (Intel Xeon).", "r²SCAN relaxation (431 atoms): 48 s on one H100."]}